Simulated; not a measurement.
{"material": "C2/m Ni₃Sn₄(100) on Cmcm BaCu₄S₃(010)", "family": "metals on semiconductors and insulators", "design": {"substrate": "BaCu4S3", "film": "Ni3Sn4", "fit": 1}, "method": "One abrupt interface between two stoichiometric slabs in vacuum, at 0 K, with the film strained to the substrate. Indices are on the axes of each space group's standard setting. Each crystal was relaxed beforehand in r²SCAN+rVV10 in VASP. The learned potential PET-MAD ranked its faces and endings, and with D3 chose the arrangement, and but for magnetic metals and some other magnets set the film's thinning and inner displacements and each slab's far face, which DFT holds as they are. r²SCAN+rVV10 in our DFT code (PAW, 480 eV, dipole correction) relaxed up to 6 Å on each side of the interface, and the same atoms of each slab alone, for up to three pairs of endings. The values are those of the pair with the highest work of separation less the cost of its two cuts, which is the potential's less what the bare slabs gain in DFT. Band edges are those of the unstrained bulk crystals in HSE06, plus any spin–orbit shift from r²SCAN in VASP, lined up by the atoms' potentials in each slab's middle, and followed to the interface along any field there.", "check_against_measurements": {"summary": "The barriers were compared with published measurements on 249 pairs, whatever face was measured and with a pair's two barriers related by its measured gap, and were 0.45 eV off for electrons and 0.53 for holes (root mean square), with the largest misses on wide gaps. Their differences between two substrates under one metal beat predicting none, though for electrons only narrowly without the gaps of over 5 eV, but those between two metals on one substrate didn't: they were 0.44 eV off against 0.38, though 70% of those measured at 0.2 eV or more had the right sign. The works were compared with those of 62 pairs, mostly from liquid drops on ceramics or glass and then raised by 28% (the median by which the solid metals' calculated surface energies exceed their liquids' measured surface tensions), and were 0.76 J/m² too high on average, most of all on nitrides, SiC and diamond, and their differences were worse than predicting none (1.04 against 0.54 J/m²). The dipole is unchecked. Where two metals' barriers were calculated to differ by 0.65 eV or more, the measured difference was typically a third of that, so a ranking of metals is the calculation's, and may not hold in real contacts. The 25 electron barriers that were calculated at 0.6 eV or less, with 1.5 eV or more for holes, were 0.5 eV too low on average. About a fifth of the library was added after this comparison: most of its magnets, ordered alloys and semimetals, every crystal of over 24 atoms, and those with Pr, Nd or a noble gas. Eleven electron barriers with those metals, seven of them Cr's, were then 0.77 eV off, or 0.43 without Cr on BN, which was 2.2 eV too low. Three more were stopped unfinished.", "properties": {"electron barrier": {"bar": "missed, with an error in a change of substrate of 0.63 eV, against a bar of 0.40 and 1.31 for predicting no change", "least_change_taken_as_resolved": "0.65 eV"}, "hole barrier": {"bar": "missed, with an error in a change of substrate of 0.80 eV, against a bar of 0.40 and 1.71 for predicting no change", "least_change_taken_as_resolved": "0.8 eV"}}, "failed": {"a barrier's change between two metals on one substrate": "an error of 0.44 eV, against a bar of 0.40 and 0.38 for predicting no change", "work of separation": "an error in a change of 1.04 J/m², against a bar of 0.45 and 0.54 for predicting no change"}}, "known_limit": "Against measurements of liquid metals on crystals with a gap, this method's works of separation did worse than predicting no change. They are those of ideal, clean faces, and can be many times the measured ones, above all on diamond, SiC and nitrides. Our DFT code often warns that a k-mesh, which is shifted off Γ, lacks the crystal's symmetry. For 107 bulk crystals with that warning, the HSE06 gaps were within 0.1 eV of VASP's. Its effect on the slabs is untested.", "warnings": ["Nothing tests how far the two crystals would react in time, or whether this interface could be grown. Other faces, endings or oxygen contents can give very different values."], "caution": "Some of these results are doubtful; see the notes after them.", "substrate": {"formula": "BaCu4S3", "space_group": "Cmcm", "lattice_lengths_A": [3.927, 14.27, 10.082], "face": "(010)", "cells_in_the_ending": 1, "outer_planes_before_relaxing": "Ba, S₂ at 1.5 Å, Cu₂ at 2.3 Å, S at 2.8 Å (the cut goes through a plane of Ba₂, and leaves it partly filled, with Ba)", "on_the_relaxed_bare_face": "each element's outermost atom lies at a depth of 0.0 Å for Ba, 0.5 Å for S and 1.2 Å for Cu", "hse06_gap_eV": 0.87, "r2scan_rvv10_gap_without_spin_orbit_coupling_eV": 0.17, "spin_orbit_coupling_included": true, "bare_ionisation_energy_eV": 3.28, "bare_electron_affinity_eV": 2.41}, "film": {"formula": "Ni3Sn4", "space_group": "C2/m", "lattice_lengths_A": [12.135, 4.041, 5.201], "face": "(100)", "cells_in_the_ending": 1, "outer_planes_before_relaxing": "Ni, Sn at 0.8 Å, Sn at 2.0 Å, Ni at 2.5 Å", "on_the_relaxed_bare_face": "each element's outermost atom lies at a depth of 0.0 Å for Ni and 0.6 Å for Sn", "note": "The lattice lengths are the unstrained crystal's, and the bare levels the strained film's.", "bare_work_function_eV": 4.22}, "fit": "2 cells of Ni₃Sn₄(100) on 1 of BaCu₄S₃(010), with [010] along [100], in 39.6 Å² and 92 atoms; the film is strained by −2.8% and −3.1% in the plane and +2.8% along its normal", "values": {"electron_barrier_eV": 0.07, "hole_barrier_eV": 0.8, "work_of_separation_J_per_m2": 1.53, "shortest_distance_across_A": 2.15, "interface_dipole_eV": 1.74}, "standard_errors": {"electron_barrier_eV": 0.2, "hole_barrier_eV": 0.2, "interface_dipole_eV": 0.2}, "definitions": {"electron_barrier_eV": "The substrate's conduction edge less the Fermi level.", "hole_barrier_eV": "The Fermi level less the substrate's valence edge.", "work_of_separation_J_per_m2": "The energy to part the interface into two relaxed slabs, with the film still strained.", "shortest_distance_across_A": "The shortest distance between an atom of the substrate and one of the film.", "interface_dipole_eV": "How far joining raises the film's levels against the substrate's, from where a common vacuum level puts them.", "standard_errors": "Rough allowances for tied endings, a field in a slab, charge in r²SCAN's bands or a semimetal's gap on the k-mesh. They aren't statistical, and leave out the method's own error."}, "search": ["the learned potential PET-MAD, with D3's dispersion, relaxed 30 placings of 3 pairs of endings, and has a work of separation of 1.64 J/m² for this one", "BaCu₄S₃ ends, before relaxing and in one cell of its face, in Ba, S₂ at 1.5 Å, Cu₂ at 2.3 Å, S at 2.8 Å (the cut goes through a plane of Ba₂, and leaves it partly filled, with Ba)", "Ni₃Sn₄ ends, before relaxing and in one cell of its face, in Ni, Sn at 0.8 Å, Sn at 2.0 Å, Ni at 2.5 Å"], "other_endings": ["in the same DFT with Ni₃Sn₄ ending in Sn, Ni at 0.5 Å, Ni at 1.3 Å, Sn at 1.8 Å, which ranks 0.62 J/m² behind: electron barrier 0.19 eV, hole barrier 0.67 eV, dipole +1.97 eV and work of separation 0.80 J/m², with a bare work function of 4.58 eV for Ni₃Sn₄ and Sn–S nearest across (its joined cell's furthest atom, of Ba, moved 0.57 Å; less sure, for charge in r²SCAN's own bands)", "in the same DFT with Ni₃Sn₄ ending in Sn, Ni at 0.8 Å, Sn at 1.7 Å, Sn at 2.9 Å, which ranks 0.78 J/m² behind: electron barrier 0.14 eV, hole barrier 0.72 eV, dipole +1.95 eV and work of separation 0.64 J/m², with a bare work function of 4.50 eV for Ni₃Sn₄ and Sn–S nearest across (its joined cell's furthest atom, of Ba, moved 0.52 Å; less sure, for charge in r²SCAN's own bands)"], "bonding": "shortest distance across 2.15 Å (Ni–S, the film's atom first); contacts within 1.17 times their covalent radii and 0.7 Å of both atoms' shortest: Ni–S 5.1 per nm² at 2.15–2.17 Å, Sn–Cu 2.5 per nm² at 2.56 Å, Ni–Cu 10.1 per nm² at 2.62–2.80 Å, Sn–Ba 2.5 per nm² at 3.26 Å", "structure": {"cell_A": [[3.927, 0.0, 0.0], [0.0, 10.082, 0.0], [0.0, 0.0, 53.76]], "symbols": "Ba S S Cu Cu S Cu Cu Cu Cu S Cu Cu S S Ba Ba S S Cu Cu S Cu Cu Cu Cu S Cu Cu S S Ba Ba S S Cu Cu S Cu Cu Cu Cu S Cu Cu S S Ba Ba S S Cu Cu S Cu Cu Cu Cu S Cu Cu S S Ba Sn Sn Ni Ni Sn Sn Ni Sn Sn Ni Ni Sn Sn Ni Sn Sn Ni Ni Sn Sn Ni Sn Sn Ni Ni Sn Sn Ni", "substrate_atoms": 64, "positions_from_the_learned_potential_A": [[1.96, 7.56, 7.25], [3.92, 9.79, 7.74], [3.92, 5.33, 7.74], [1.96, 0.53, 8.5], [1.96, 4.51, 8.49], [1.96, 2.52, 9.52], [3.93, 6.29, 9.82], [0.01, 8.84, 9.82], [3.92, 3.77, 10.01], [3.92, 1.28, 10.01], [1.96, 7.56, 10.59], [1.96, 9.84, 11.24], [1.96, 5.28, 11.24], [0.0, 0.51, 12.12], [0.0, 4.53, 12.12], [0.0, 7.56, 13.49], [1.96, 2.52, 13.59], [1.96, 9.57, 14.96], [1.96, 5.55, 14.96], [0.0, 0.22, 15.78], [0.0, 4.82, 15.78], [0.0, 2.52, 16.28], [1.96, 6.32, 17.08], [1.96, 8.8, 17.08], [1.96, 3.76, 17.13], [1.96, 1.28, 17.13], [0.0, 7.56, 17.93], [3.93, 9.86, 18.43], [3.93, 5.26, 18.43], [1.96, 0.51, 19.25], [1.96, 4.53, 19.25], [1.96, 7.56, 20.63], [3.93, 2.52, 20.72], [0.0, 9.57, 22.1], [0.0, 5.55, 22.1], [1.96, 0.22, 22.91], [1.96, 4.82, 22.91], [1.96, 2.52, 23.42], [3.93, 6.32, 24.22], [3.93, 8.8, 24.22], [0.0, 3.76, 24.27], [0.0, 1.28, 24.27], [1.96, 7.56, 25.07], [1.96, 9.86, 25.57], [1.96, 5.26, 25.57], [3.93, 0.51, 26.39], [3.93, 4.53, 26.39], [0.0, 7.56, 27.76], [1.96, 2.52, 27.86], [1.96, 9.57, 29.23], [1.96, 5.55, 29.23], [3.93, 0.15, 30.03], [3.93, 4.83, 29.99], [3.92, 2.53, 30.58], [1.97, 6.31, 31.39], [1.97, 8.79, 31.39], [1.97, 3.79, 31.28], [1.96, 1.28, 31.22], [0.0, 7.54, 32.03], [3.93, 8.99, 33.8], [3.92, 6.13, 33.93], [1.96, 0.19, 33.23], [1.96, 4.89, 33.29], [3.92, 2.47, 33.77], [3.92, 9.74, 46.51], [1.96, 6.89, 45.54], [1.96, 9.35, 44.73], [3.92, 5.78, 43.98], [3.92, 8.26, 43.48], [1.96, 5.5, 42.33], [3.92, 6.84, 41.41], [1.96, 8.22, 40.51], [3.92, 5.41, 39.43], [3.92, 7.89, 38.78], [1.96, 9.36, 38.02], [1.96, 6.8, 37.36], [3.92, 8.97, 36.36], [1.96, 0.1, 35.38], [3.92, 4.7, 46.51], [1.96, 1.85, 45.54], [1.96, 4.31, 44.73], [3.92, 0.74, 43.98], [3.92, 3.22, 43.48], [1.96, 0.46, 42.33], [3.92, 1.8, 41.41], [1.96, 3.14, 40.53], [3.92, 0.37, 39.33], [3.92, 2.83, 38.79], [1.96, 4.33, 38.18], [1.96, 1.79, 37.24], [3.92, 4.24, 36.55], [1.96, 5.23, 35.41]], "relaxed_positions_A": [[1.96, 7.56, 7.25], [3.92, 9.79, 7.74], [3.92, 5.33, 7.74], [1.96, 0.53, 8.5], [1.96, 4.51, 8.49], [1.96, 2.52, 9.52], [3.93, 6.29, 9.82], [0.01, 8.84, 9.82], [3.92, 3.77, 10.01], [3.92, 1.28, 10.01], [1.96, 7.56, 10.59], [1.96, 9.84, 11.24], [1.96, 5.28, 11.24], [0.0, 0.51, 12.12], [0.0, 4.53, 12.12], [0.0, 7.56, 13.49], [1.96, 2.52, 13.59], [1.96, 9.57, 14.96], [1.96, 5.55, 14.96], [0.0, 0.22, 15.78], [0.0, 4.82, 15.78], [0.0, 2.52, 16.28], [1.96, 6.32, 17.08], [1.96, 8.8, 17.08], [1.96, 3.76, 17.13], [1.96, 1.28, 17.13], [0.0, 7.56, 17.93], [3.93, 9.86, 18.43], [3.93, 5.26, 18.43], [1.96, 0.51, 19.25], [1.96, 4.53, 19.25], [1.96, 7.56, 20.63], [3.93, 2.52, 20.72], [0.0, 9.57, 22.1], [0.0, 5.55, 22.1], [1.96, 0.22, 22.91], [1.96, 4.82, 22.91], [1.96, 2.52, 23.42], [3.93, 6.32, 24.22], [3.93, 8.8, 24.22], [0.0, 3.76, 24.27], [0.0, 1.28, 24.27], [1.96, 7.56, 25.07], [1.96, 9.86, 25.57], [1.96, 5.26, 25.57], [3.93, 0.51, 26.39], [3.93, 4.53, 26.39], [0.0, 7.56, 27.76], [1.96, 2.52, 27.86], [1.96, 9.57, 29.23], [1.96, 5.55, 29.23], [3.93, 0.19, 30.0], [3.93, 4.85, 30.02], [3.93, 2.53, 30.59], [1.96, 6.27, 31.42], [1.96, 8.77, 31.38], [1.96, 3.77, 31.3], [1.96, 1.27, 31.25], [-0.0, 7.52, 32.01], [3.92, 8.99, 33.78], [3.92, 6.26, 34.02], [1.96, 0.17, 33.24], [1.96, 4.88, 33.32], [3.92, 2.46, 33.81], [3.92, 9.73, 46.53], [1.96, 6.88, 45.56], [1.96, 9.35, 44.75], [3.92, 5.77, 44.01], [3.92, 8.25, 43.51], [1.96, 5.49, 42.35], [3.92, 6.83, 41.44], [1.96, 8.23, 40.52], [3.92, 5.4, 39.45], [3.92, 7.88, 38.82], [1.96, 9.34, 38.01], [1.96, 6.79, 37.41], [3.92, 8.87, 36.34], [1.96, 0.07, 35.41], [3.92, 4.69, 46.53], [1.96, 1.84, 45.56], [1.96, 4.31, 44.75], [3.92, 0.73, 44.01], [3.92, 3.21, 43.51], [1.96, 0.45, 42.35], [3.92, 1.79, 41.44], [1.96, 3.14, 40.55], [3.92, 0.37, 39.32], [3.92, 2.82, 38.82], [1.96, 4.32, 38.19], [1.96, 1.78, 37.26], [3.92, 4.21, 36.56], [1.96, 5.27, 35.43]], "largest_force_eV_per_A": 0.022}, "notes_on_the_results": {"warnings": ["BaCu₄S₃'s bare levels, and so the dipole, are those of its partly filled plane, and may be far from a real surface's. So may the line-up, where the crystals hardly bond.", "The Fermi level has reached r²SCAN's own conduction band, whose carriers hold it back, so the barriers are less sure. The edges are read just behind the relaxed atoms.", "The joined cell has rearranged, moving an atom of Cu in BaCu₄S₃ by 1.7 Å, and another search could end elsewhere.", "The calculated cell of BaCu₄S₃ differs in shape from its measured one by over 5%, so the fit and the strains may not be the real crystal's."]}, "run_times": ["structure search with the learned potential PET-MAD and D3 (92 atoms): 196 s on 16 vCPUs (AMD EPYC).", "r²SCAN+rVV10 potentials and edges of a bulk crystal in our DFT code (16 atoms): 7 s on 16 vCPUs (AMD EPYC).", "HSE06 band edges of a bulk crystal in our DFT code (16 atoms): 11 s on 16 vCPUs (AMD EPYC).", "r²SCAN+rVV10 relaxation of a slab in our DFT code, 7 runs (28 to 92 atoms): 39 to 503 s each on 16 vCPUs (AMD EPYC, Intel Xeon).", "r²SCAN+rVV10 single point of a slab in our DFT code, 7 runs (28 to 92 atoms): 27 to 396 s each on 16 vCPUs (AMD EPYC, Intel Xeon)."]}